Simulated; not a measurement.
{"formula": "Ca3In2Si3O12", "space_group": "Ia-3d", "property": "point defect", "of": {"defect": "Mg on In's site"}, "method": {"name": "HSE06 supercell at one k-point, with the atoms held where r²SCAN left them after a search in PBEsol, and corrected for its size", "program": "VASP 6.6.1, with our DFT code for the band gap and the permittivities, and pydefect 0.10.1 for the correction", "known_error": "Only two deep acceptors' levels were checked, which were 0.06 and 0.13 eV deeper than measured; it binds localised holes less deeply than our study in r²SCAN, by up to 2 eV in the widest gaps."}, "notes": ["Charges from +1 to −1 were calculated, in a supercell of 80 atoms whose images lie 10.7 Å apart. There, at one mean-value k-point, away from Γ, VASP relaxed eight defect structures with PBEsol, and then, with r²SCAN, the best at each charge that the defect held. A relaxation stops, often at its first step in the second functional, once it is predicted to gain under 4 meV more in the first or 8 meV in the second, and that gain is counted. One that runs out of steps may have up to 50 meV left. The size correction (after Kumagai and Oba) uses a static permittivity of 9.6.", "Only the nearest neighbours are listed, so longer bonds may be left out.", "The remaining notes are on the crystal's structure and ground state.", "The gap in r²SCAN is typically 20 to 30% too narrow, by our tests."], "caution": "Some of these results are doubtful; see the notes after them.", "structure": {"cell": {"a": 12.331}, "sites": [["Ca", "24c", 0.125, 0, 0.25], ["In", "16a", 0, 0, 0], ["Si", "24d", 0.375, 0, 0.25], ["O", "96h", 0.0404, 0.0528, 0.6611]], "relaxed_in": "r²SCAN", "starting_structure": "a calculated one from the Materials Project"}, "values": {"host_band_gap_eV": 5.66, "stable_charges": [0, -1], "further_charges_may_be_stable": true, "transition_levels": [{"charges": "0/-1", "above_valence_band_eV": 0.83, "below_conduction_band_eV": 4.84}]}, "ground_state": {"method": "r²SCAN", "program": "our DFT code", "energy_above_hull_meV_per_atom": 0, "magnetic_order": "none"}, "notes_on_the_results": {"notes": ["VASP then ran HSE06 on two of the defect's structures and on the perfect cell, with the atoms held. Those are the states that were stable in r²SCAN or might become so, and the hybrid hasn't tested any other charge. The valence-band top is the perfect cell's highest level, moved by r²SCAN's step from its k-point to the true top, and the gap of 5.7 eV is HSE06's by our DFT code.", "As the Fermi level rises through the gap, the defect's charge goes from 0 to −1. (0/−1) lies 0.83 eV above the valence-band top and 4.84 eV below the conduction-band bottom. No positive state was found to be stable in the gap (but no starting structure put a second hole into the first one's distortion).", "Counting from the valence-band top, the study from r²SCAN's energies, in the same gap, has (0/−1) at 1.52 eV. That study's energy at a charge of 0 isn't plain r²SCAN's, whose self-interaction tends to spread a carrier. The trapped hole's energy is taken from its orbital, as calculated in the same structure without that carrier.", "At a charge of −1, it has 6 O at 2.10 Å, where In had 6 O at 2.15 Å. At a charge of 0, with one unpaired electron and 65% of the atoms' spin on one O, it has 6 O at 2.03 to 2.29 Å, where In had 6 O at 2.15 Å.", "With self-interaction taken out, the study in r²SCAN traps a hole 1.52 eV from the valence-band top, at a charge of 0. Methods can differ by half an eV or more on such a carrier, even on one structure.", "HSE06 often makes so wide a gap too narrow, by a few tenths of an eV or, in the widest, by over 2 eV, so levels may lie further from one edge or both than is given, and one just inside the true gap may be missed."]}, "run_times": {"this_property": ["Our DFT code, r²SCAN single point (80 atoms, 3×3×3 k-mesh): 11 s on 16 vCPUs (AMD EPYC).", "Our DFT code, HSE06 single point (80 atoms, 2×2×2 k-mesh): 2.9 min on 32 vCPUs (AMD EPYC).", "Our DFT code, r²SCAN single point with band energies (80 atoms, 3×3×3 k-mesh, bands at 4 k-points): 12 s on 16 vCPUs (AMD EPYC).", "Our DFT code, r²SCAN DFPT Γ-point phonons, permittivity and Born charges with their ground state (80 atoms, 3×3×3 k-mesh, further k-points of its own for the field's response): 5.4 min on 16 vCPUs (AMD EPYC).", "pydefect, finite-size charge corrections, 15 runs: 2 to 3 s each on 4 vCPUs (AMD EPYC), summing to 36 s.", "Its runs, timed or not, include those on the perfect crystal, and the semilocal search for the defect's structures."]}}